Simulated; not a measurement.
{"formula": "Na2Ti2As2O", "space_group": "I4/mmm", "property": "relaxed structure and ground state", "method": {"name": "PBEsol", "program": "dft", "in_general": "The crystal is relaxed with density functional theory in a plane-wave PAW code, using PBEsol, a GGA functional, with spin. DFT starts from a learned potential's guess (PET-MAD or PET-OMat) where that lies near the starting structure, and from the starting structure too where the guess goes far. A few collinear magnetic orders are tried wherever a moment survives, and the relaxation keeps the starting symmetry unless such an order lowers it. All this is at 0 K, for perfectly ordered crystals, without zero-point energy, spin–orbit coupling, a Hubbard U or long-range dispersion forces.", "caveats": ["The ground state's runs didn't search the filling of the open d or f shell, so a state of lower energy, perhaps with a gap, may have been missed."]}, "values": {"volume_Å3_per_atom": 17.6, "density_g_per_cm3": 4.15, "formation_energy_eV_per_atom": -1.28, "band_gap_eV": 0.0, "magnetic_order": "antiferromagnetic", "net_spin_moment_μB_per_formula_unit": 0.0, "largest_atomic_spin_moment_μB": 0.22}, "structure": {"cell": {"a": 4.021, "c": 15.238}, "sites": [["Na", "4e", 0, 0, 0.1819], ["Ti", "4c", 0, 0.5, 0], ["As", "4e", 0, 0, 0.3824], ["O", "2a", 0, 0, 0]], "relaxed_in": "PBEsol", "starting_structure": "a calculated one from the Materials Project", "before_relaxation": {"space_group": "I4/mmm", "cell": {"a": 4.07, "c": 15.477}, "sites": [["Na", "4e", 0, 0, 0.182], ["Ti", "4c", 0, 0.5, 0], ["As", "4e", 0, 0, 0.3825], ["O", "2a", 0, 0, 0]]}}, "notes_on_the_results": {"notes": ["Relaxed Na₂Ti₂As₂O: space group I4/mmm, 7 atoms in the primitive cell, 17.60 Å³ per atom, 4.15 g/cm³", "Neighbours: Na has 1 O at 2.77 Å and 5 As (4 at 3.01 and 1 at 3.06 Å) [NaOAs₅ octahedron, angles 71 to 109°]. Ti has 2 O at 2.01 Å (180° apart), 4 As at 2.69 Å and 4 Ti at 2.84 Å [TiO₂As₄ octahedron, angles 83 to 97°]. As has 4 Ti at 2.69 Å and 5 Na (4 at 3.01 and 1 at 3.06 Å). O has 4 Ti at 2.01 Å and 2 Na at 2.77 Å. The shortest Na–Ti distance is 3.42 Å and Na–Na 3.52 Å.", "Formation energy: −1.280 eV per atom, from bcc Na (space group Im-3m), ω-Ti (space group P6/mmm; PBEsol puts this form 14 meV per atom lower than hcp Ti), grey As (space group R-3m) and O₂ molecules.", "Magnetism: undecided, since the lowest states are too close to rank with confidence. The results here are for one of them, which is antiferromagnetic, with no net moment. Spins are opposed in half of the Ti–Ti pairs at 2.84 Å and in half at 4.02 Å. The spins form (101) layers 1.9 Å apart, two up and two down. The pairs that O bridges at over 140° are Ti–O–Ti at 4.02 Å (180°), half opposed. The moments within atomic spheres, whose radii are about 0.4 of each atom's shortest bond and so grow with it, are Ti ±0.22 and ±0.14 μB. A first search missed these moments, which only some starts reach. DFT often gives such a metal moments that the real one lacks, so these may not be real.", "This is the lowest state found from eight collinear starts. On the structure relaxed from parallel spins, rougher runs with fewer k-points give the states these energies in meV per Ti, by the share of Ti–Ti pairs that are opposed: half at 4.02 Å, −0.7; no moments, 0. The order that ends lowest has half at 2.84 Å and half at 4.02 Å opposed. With each relaxed and with the full k-points, this state lies 2.3 meV per Ti below the state without moments.", "Band gap (PBEsol): none, so it is a metal. The density of states at the Fermi level, averaged over about 0.1 eV, is 0.35 per eV per atom."]}, "run_times": {"this_calculation": ["The learned potential PET-MAD, first guess at the structure, which DFT may not use (7 atoms): 23 s on 4 vCPUs (AMD EPYC).", "PBEsol single point, 11 runs: from 5 s (7 atoms, 288 k-points, light settings) to 16 s (7 atoms, 243 k-points, spin-polarised, light settings) on 4 vCPUs, summing to 1.9 min.", "PBEsol single point, 2 runs (14 atoms, spin-polarised): 15 s (144 k-points, light settings) and 33 s (400 k-points) on 16 vCPUs (Intel Xeon).", "PBEsol relaxation, 2 runs (7 atoms, 400 k-points, spin-polarised, 6 steps): 13 to 30 s each on 4 vCPUs.", "PBEsol relaxation (14 atoms, 400 k-points, spin-polarised, 5 steps): 41 s on 16 vCPUs (AMD EPYC).", "PBEsol single point with band energies (14 atoms, 400 k-points, bands at 239 k-points, spin-polarised): 40 s on 16 vCPUs (AMD EPYC).", "Together these used 47 vCPU-minutes."]}}